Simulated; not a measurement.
{"formula": "K3Ta2AsS11", "space_group": "Cc", "property": "relaxed structure and ground state", "method": {"name": "RPBE", "program": "dft", "in_general": "The crystal is relaxed with density functional theory in a plane-wave PAW code, using RPBE, a GGA functional, with spin. DFT starts from a learned potential's guess (PET-MAD or PET-OMat) where that lies near the starting structure, and from the starting structure too where the guess goes far. A few collinear magnetic orders are tried wherever a moment survives, and the relaxation keeps the starting symmetry unless such an order lowers it. All this is at 0 K, for perfectly ordered crystals, without zero-point energy, spin–orbit coupling, a Hubbard U or long-range dispersion forces."}, "values": {"volume_Å3_per_atom": 31.66, "density_g_per_cm3": 2.8, "formation_energy_eV_per_atom": -0.804, "band_gap_eV": 1.9, "least_direct_gap_eV": 1.97, "magnetic_order": "none"}, "structure": {"cell": {"a": 14.864, "b": 14.39, "c": 10.195, "beta": 99.12}, "sites": [["K", "4a", 0, 0.0478, 0], ["K", "4a", 0.152, 0.3416, 0.7766], ["K", "4a", 0.2895, 0.0402, 0.631], ["Ta", "4a", 0.2182, 0.2123, 0.295], ["Ta", "4a", 0.3979, 0.3005, 0.1224], ["As", "4a", 0.4798, 0.1808, 0.8674], ["S", "4a", 0.0361, 0.1433, 0.7062], ["S", "4a", 0.1121, 0.2644, 0.0987], ["S", "4a", 0.1318, 0.3027, 0.4439], ["S", "4a", 0.1737, 0.0667, 0.3369], ["S", "4a", 0.2298, 0.1969, 0.0541], ["S", "4a", 0.2965, 0.4357, 0.0641], ["S", "4a", 0.303, 0.3878, 0.2587], ["S", "4a", 0.3408, 0.2483, 0.4855], ["S", "4a", 0.3887, 0.1846, 0.3246], ["S", "4a", 0.4077, 0.3193, 0.8797], ["S", "4a", 0.4383, 0.133, 0.0655]], "relaxed_in": "RPBE", "starting_structure": "a measured one from the Crystallography Open Database", "before_relaxation": {"space_group": "Cc", "cell": {"a": 14.257, "b": 12.415, "c": 9.451, "beta": 100.12}, "sites": [["K", "4a", 0, 0.0671, 0], ["K", "4a", 0.1236, 0.4172, 0.7559], ["K", "4a", 0.2477, 0.0752, 0.6657], ["Ta", "4a", 0.2015, 0.2287, 0.2781], ["Ta", "4a", 0.3895, 0.2894, 0.094], ["As", "4a", 0.4659, 0.1484, 0.8279], ["S", "4a", 0.0386, 0.1686, 0.6828], ["S", "4a", 0.0967, 0.3052, 0.0686], ["S", "4a", 0.1202, 0.3489, 0.4289], ["S", "4a", 0.1321, 0.0787, 0.3321], ["S", "4a", 0.2045, 0.2043, 0.0201], ["S", "4a", 0.3028, 0.4581, 0.035], ["S", "4a", 0.3089, 0.4073, 0.2439], ["S", "4a", 0.336, 0.2475, 0.4804], ["S", "4a", 0.3691, 0.1612, 0.3073], ["S", "4a", 0.3999, 0.3108, 0.8359], ["S", "4a", 0.4057, 0.0947, 0.0237]]}}, "measured": ["The calculation began from the structure of COD 4101693 (Bera et al., Journal of the American Chemical Society, 2008, doi:10.1021/ja807928d)."], "notes_on_the_results": {"notes": ["Relaxed K₃Ta₂AsS₁₁: space group Cc, 34 atoms in the primitive cell, 31.66 Å³ per atom, 2.80 g/cm³", "Neighbours: K1 has 10 S at 3.41 to 4.00 Å [1 more S at 4.45 Å]. K2 has 7 S at 3.35 to 3.79 Å [1 more S at 4.04 Å]. K3 has 6 S at 3.23 to 3.95 Å and 1 As at 3.97 Å [2 more S at 4.21 to 4.23 Å]. Ta1 has 7 S (6 at 2.26 to 2.54 and 1 at 2.87 Å) [distorted TaS₇ pentagonal bipyramid]. Ta2 has 7 S at 2.25 to 2.90 Å [distorted TaS₇ pentagonal bipyramid]. As has 3 S (1 at 2.27, 1 at 2.28 and 1 at 2.31 Å) and 1 K at 3.97 Å. S1 has 1 Ta at 2.25 Å and 3 K (1 at 3.35, 1 at 3.41 and 1 at 3.45 Å). S2, S6 and S8 have 1 S at 2.09 to 2.11 Å, 1 Ta at 2.46 to 2.50 Å (S–S–Ta 65 to 66°) and 2 K at 3.48 to 3.76 Å. S3 has 1 As at 2.28 Å, 1 Ta at 2.50 Å (As–S–Ta 115°) and 1 K at 3.40 Å. S4 has 1 Ta at 2.26 Å and 4 K at 3.23 to 3.97 Å. S5 has 1 S at 2.11 Å, 2 Ta at 2.50 and 2.90 Å and 3 K (1 at 3.56, 1 at 3.58 and 1 at 4.00 Å). S7 has 1 S at 2.09 Å, 2 Ta at 2.47 and 2.87 Å and 1 K at 3.63 Å. S9 has 1 S at 2.10 Å, 2 Ta at 2.54 and 2.67 Å and 2 K at 3.95 and 4.04 Å. S10 and S11 have 1 As at 2.27 to 2.31 Å, 1 Ta at 2.52 to 2.57 Å (As–S–Ta 91 to 94°) and 2 K at 3.47 to 3.79 Å. The shortest Ta–Ta distance is 3.65 Å.", "DFT ends in this structure from a learned potential's guess, which lay near the starting structure.", "Formation energy: −0.804 eV per atom, from bcc K (space group Im-3m), bcc Ta (space group Im-3m), grey As (space group R-3m) and orthorhombic S₈ (space group Fddd).", "Magnetism: no moments survive from a start with parallel spins.", "Band gap (RPBE): 1.90 eV, indirect, from Γ to a point near k = (0.82, 0, 0.36). The least direct gap is 1.97 eV, at a point near k = (0.67, 0, 0.33). Here k is in the reciprocal axes of the conventional cell."]}, "run_times": {"this_calculation": ["The learned potential PET-MAD, first guess at the structure, which DFT may not use (34 atoms): 16 s on 4 vCPUs (AMD EPYC).", "RPBE single point (34 atoms, 12 k-points, spin-polarised): 32 s on 4 vCPUs (AMD EPYC).", "RPBE single point (34 atoms, 48 k-points): 33 s on 16 vCPUs (Intel Xeon).", "RPBE relaxation, 2 runs (34 atoms, 12 k-points): 13 s (2 steps) and 2.4 min (16 steps) on 16 vCPUs (Intel Xeon).", "RPBE single point with band energies, 3 runs (34 atoms, 12 k-points): from 27 s (bands at 15 k-points) to 49 s (bands at 49 k-points) on 16 vCPUs (Intel Xeon), summing to 1.9 min.", "Together these used 85 vCPU-minutes."]}}